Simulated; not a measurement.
{"formula": "Li2MnV(PO4)2", "space_group": "P2_1/m", "property": "refractive index and optical absorption", "method": {"name": "r²SCAN+U by independent particles, moved to HSE06's gap, without excitons, local fields, phonons or spin–orbit coupling", "program": "dft", "known_error": "We have no test on magnets, and in our tests on 54 other crystals with direct gaps over 1.2 eV, it missed the refractive index measured below the gap by 3% on average."}, "notes": ["In a magnet one shift for all transitions is crude, and those within an ion's own shell, which colour many such crystals, are missing.", "The onsets share the error of HSE06's gap. In our tests on 44 magnetic insulators of 3d metals, HSE06 missed the measured gap, mostly an edge of absorption, by 0.7 eV on average, and was usually too wide.", "The remaining notes are on the crystal's structure and ground state.", "In our tests on oxides, the gap in r²SCAN with a U missed measured ones by 0.5 eV on average, and was about as often too wide as too narrow.", "r²SCAN+U can choose the wrong magnetic order, or give one to a crystal that really has none."], "structure": {"cell": {"a": 4.714, "b": 6.06, "c": 10.395, "beta": 90.08}, "sites": [["Li", "2a", 0, 0, 0], ["Li", "2d", 0.5, 0, 0.5], ["Mn", "2e", 0.0262, 0.25, 0.723], ["V", "2e", 0.4774, 0.25, 0.2235], ["P", "2e", 0.5895, 0.25, 0.9118], ["P", "2e", 0.9095, 0.25, 0.4074], ["O", "2e", 0.2326, 0.25, 0.4034], ["O", "2e", 0.2666, 0.25, 0.9067], ["O", "2e", 0.7123, 0.25, 0.0494], ["O", "2e", 0.7896, 0.25, 0.5451], ["O", "4f", 0.2269, 0.548, 0.6622], ["O", "4f", 0.2765, 0.5474, 0.1578]], "relaxed_in": "r²SCAN+U (U = 1.7 eV on Mn and 1 eV on V)", "starting_structure": "a calculated one from the Materials Project"}, "values": {"refractive_index_at_long_wavelengths": 1.69, "electronic_permittivity": 2.87, "refractive_index_at_589_nm": 1.71, "refractive_index_at_589_nm_by_polarisation": {"along b": 1.7, "at 19° from c": 1.71, "at 19° from a": 1.72}, "birefringence_at_long_wavelengths": 0.019, "birefringence_at_589_nm": 0.019, "abbe_number": 59, "onset_of_direct_absorption_at_1_per_μm_eV": 4.34, "onset_above_band_gap_eV": 0.55, "onset_of_direct_absorption_at_10_per_μm_eV": 7.55, "direct_absorption_at_589_nm_per_μm": 0, "efficiency_of_an_ideal_solar_cell_0.5_μm_thick_by_direct_absorption_percent": 0.0}, "ground_state": {"method": "r²SCAN+U", "program": "dft", "energy_above_hull_meV_per_atom": 7, "magnetic_order": "antiferromagnetic"}, "notes_on_the_results": {"notes": ["Every transition is moved up by 0.93 eV, which makes the least direct gap 3.92 eV, as in HSE06. The band gap in HSE06 is 3.80 eV, and without phonons nothing is absorbed between the two.", "The transition across r²SCAN+U's least direct gap, at Γ, is forbidden or nearly so: its Kane energy 2|p|²/m is under 0.01 eV. No transition at that point up to 3.0 eV higher has a mean Kane energy of 1 eV.", "Direct absorption that is under 1 per μm, but can still matter in a thick piece, begins at the least direct gap of 3.92 eV.", "Some polarisation reaches 1 per μm at 4.27 eV, and at 5.38 eV all of them do, a spread of 1.11 eV. The first polarisation lies along b and the last along c, 90° apart. In between, the strongest absorption falls back to 0.82 per μm, at 5.09 eV.", "Up to 11 eV, the mean ε₂, smoothed by 0.1 eV, has a peak of 0.20 at 4.6 eV."]}, "run_times": {"this_property": ["HSE06 single point with band energies (28 atoms, 30 k-points, bands at 7 k-points, spin-polarised): 2.0 min on 16 vCPUs (Intel Xeon).", "r²SCAN+U single point with independent-particle optics (28 atoms, 120 k-points, 30-point k-mesh for the optics, 183 bands, k·p interpolation between the k-points, spin-polarised): 2.2 min on 16 vCPUs (Intel Xeon).", "r²SCAN+U single point with independent-particle optics (28 atoms, 120 k-points, 1 k-point for the optics, 61 empty bands, spin-polarised): 72 s on 16 vCPUs (AMD EPYC).", "Together these used 86 vCPU-minutes."]}}